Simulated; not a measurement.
{"formula": "Fe3Rh4Sn", "space_group": "P4/mmm", "property": "magnetic ground state among collinear orders", "method": {"name": "r²SCAN", "program": "dft", "known_error": "On metals of V to Ni other than oxides and halides in our tests, it told rightly whether a magnet has a net moment or is an antiferromagnet in 82 of 96, made strong magnets' net moments 14% too large on average, and gave moments to 13 of 22 that have no magnetic order. Its competing phases and elements may have used any of our builds. Put on one zero, their energies agreed within 0.13 meV per atom in nine of ten, but about one magnetic run in fifty ended in another state."}, "notes": ["The moments are spins alone, and a site's is that within a sphere whose radius is about 0.4 of its atom's shortest bond.", "A label such as Fe3 counts that element's sites, in the structure's order.", "The values with spin–orbit coupling rest on a further run, with no atom moved and the spins started along c. All the others leave it out.", "Moments that are too large can reverse the polarisation's sign, as they do in iron.", "r²SCAN puts the magnetic metals Cr, Fe and Co too low in energy beside many of their compounds, so one that has been made can seem unstable, most of all where that element is among its competing phases.", "In our tests r²SCAN made most magnetic metals' net moments too large, a few by over half. A weak moment can be several times too large, and even a large one may not be real."], "caution": "Some of these results are doubtful; see the notes after them.", "values": {"magnetic_order": "ferrimagnetic", "kind_of_order_is_decided_in_this_method": true, "net_moment_μB_per_formula_unit": 3.91, "magnetisation_T": 0.4, "site_moments_μB": {"Fe3": 3.35, "Fe1": -3.48, "Fe2": 3.37, "Rh": 0.21}, "spin_polarisation_at_fermi_level_percent": -38, "with_spin_orbit": {"sizes_of_spin_moments_μB": {"Fe": {"from": 3.35, "to": 3.47}, "Rh": 0.21}, "net_spin_moment_μB_per_formula_unit": 3.92}, "without_it_on_the_same_k_points": {"sizes_of_spin_moments_μB": {"Fe": {"from": 3.35, "to": 3.48}, "Rh": 0.21}, "net_spin_moment_μB_per_formula_unit": 3.93}, "list_of_orders": [{"order": "the ground state's order (spins opposed in all of the Fe1–Fe3 pairs at 2.94 Å, all of the Fe1–Fe2 pairs at 3.30 Å and none of the Fe2–Fe2 pairs at 4.15 Å)", "energy_meV_per_magnetic_atom": -3.0}, {"order": "parallel spins", "energy_meV_per_magnetic_atom": 0}, {"order": "spins opposed in half of the Fe1–Fe3 pairs at 2.94 Å, half of the Fe1–Fe2 pairs at 3.30 Å and none of the Fe2–Fe2 pairs at 4.15 Å", "energy_meV_per_magnetic_atom": 15.6}]}, "structure": {"cell": {"a": 4.113, "c": 6.656}, "sites": [["Fe", "1a", 0, 0, 0], ["Fe", "1b", 0, 0, 0.5], ["Fe", "1c", 0.5, 0.5, 0], ["Rh", "4i", 0, 0.5, 0.2381], ["Sn", "1d", 0.5, 0.5, 0.5]], "relaxed_in": "r²SCAN", "starting_structure": "a calculated one from the Alexandria database"}, "ground_state": {"method": "r²SCAN", "program": "dft", "energy_above_hull_meV_per_atom": 34}, "notes_on_the_results": {"notes": ["By their coarse meshes of k-points, the list's energies can be several meV off.", "The polarisation is averaged over about 0.1 eV, and is negative since it favours the minority spin.", "The crystal's relaxation began in space group Pmma with 16 atoms in the primitive cell, and ended within 0.03 Å of the higher symmetry of space group P4/mmm.", "Spins are opposed in all of the Fe1–Fe3 pairs at 2.91 Å and in all of the Fe1–Fe2 pairs at 3.33 Å.", "This is the lowest state found from 43 collinear starts. The list's distances and energies, per Fe, are from rougher runs with fewer k-points, on the structure relaxed from parallel spins. With the two compared states relaxed and with the full k-points, this state lies 9.8 meV per Fe below parallel spins. The list leaves out further states, from +25 up."]}}